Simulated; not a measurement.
{"formula": "In2S3", "space_group": "Cc", "property": "surface energy and band edges", "of": {"face": "(1 0 0)", "terminations": ["S, with In at 2.39 Å beneath it as cut", "S, with S at 0.16 Å and In at 0.90 Å beneath it as cut"]}, "method": {"name": "r²SCAN+rVV10 on a slab", "program": "dft"}, "notes": ["The cut isn't flat, but goes round some atoms.", "The cut breaks 5.0 In–S (2.40 to 2.50 Å) bonds per nm², for the two new faces together.", "The slab's two sides differ, so its energy and stress are their means, and any pair of numbers is in the order of the terminations.", "The slab is bare and stoichiometric. A learned potential (PET-OMat) chose its cut.", "The remaining notes are on the crystal's structure and ground state.", "The gap in r²SCAN+rVV10 is typically 20 to 30% too narrow, by our tests."], "caution": "Some of these results are doubtful; see the notes after them.", "values": {"mean_surface_energy_J_per_m2": null, "ionisation_energy_eV": null, "electron_affinity_eV": null}, "structure": {"cell": {"a": 6.851, "b": 11.776, "c": 6.816, "beta": 109.52}, "sites": [["In", "4a", 0, 0.083, 0], ["In", "4a", 0.0281, 0.2594, 0.5038], ["S", "4a", 0.1298, 0.4236, 0.354], ["S", "4a", 0.1426, 0.2602, 0.8926], ["S", "4a", 0.167, 0.0824, 0.3885]], "relaxed_in": "r²SCAN+rVV10", "starting_structure": "a calculated one from the Alexandria database", "slab": {"atoms": 60, "thickness_A": 19.4, "surface_cell": {"a": 6.82, "b": 11.78, "gamma": 90.0}}}, "ground_state": {"method": "r²SCAN+rVV10", "program": "dft", "energy_above_hull_meV_per_atom": 67, "magnetic_order": "none"}, "notes_on_the_results": {"notes": ["As cut, the slab has an electric field inside, from a polar cut or from charge that passes between its sides, and it wasn't relaxed. Another termination of this face needn't have one. Such a field tilts a slab's levels, and makes its energy depend on its thickness. So its figures are unreliable, and none is given as a value.", "The remaining notes are on the crystal's structure and ground state.", "The crystal lies 67 meV per atom above another structure of this formula, a measured one (COD 4000813) in space group I4_1/amd."], "on_the_method": {"known_error": "None applies, since it gives no value."}}, "run_times": {"this_property": ["The learned potential PET-OMat, first guess at the structure, which DFT may not use (10 atoms): 7 s on 4 vCPUs (AMD EPYC).", "The learned potential PET-OMat, screening and relaxations of candidate slabs, 4 runs (at most 128 atoms): from 48 s (1 face) to 10 min (14 faces) on 16 vCPUs, summing to 15 min.", "r²SCAN+rVV10 single point, 24 runs: from 9 s (10 atoms, 150 k-points) to 5.4 min (100 atoms, 28 k-points, cell with vacuum) on 16 vCPUs, summing to 31 min.", "r²SCAN+rVV10 single point, 6 runs: from 8 s (10 atoms, 54 k-points) to 26 s (20 atoms, 30 k-points) on 4 vCPUs (AMD EPYC), summing to 83 s.", "r²SCAN+rVV10 relaxation in a fixed cell, 5 runs (cell with vacuum): from 18 s (30 atoms, 9 k-points, 4 steps) to 87 s (40 atoms, 36 k-points, 5 steps) on 16 vCPUs (AMD EPYC), summing to 3.6 min.", "r²SCAN+rVV10 single point with band energies, 2 runs (40 atoms, bands at 20 k-points, cell with vacuum): 35 s (9 k-points) and 1.8 min (64 k-points) on 16 vCPUs (AMD EPYC).", "r²SCAN+rVV10 single point with band energies, 2 runs (10 atoms, bands at 1 k-point): 6 s (3×3×3 k-mesh) and 8 s (36 k-points) on 4 vCPUs (AMD EPYC).", "HSE06 single point, 3 runs: from 12 s (10 atoms, 36 k-points) to 82 s (30 atoms, 9 k-points, cell with vacuum) on 16 vCPUs (AMD EPYC), summing to 1.9 min.", "Together these used 14 vCPU-hours.", "These runs were for 7 cuts of its faces together."]}}